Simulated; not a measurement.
{"title": "A matched pair for the selective deposition of Ru: Ru(tmm)(CO)₃, with SiMe₃(NMe₂) as the inhibitor, on TiC(100) and on SiO₂", "precursor": "Ru(tmm)(CO)₃ [tricarbonyl(trimethylenemethane)ruthenium]", "inhibitor": "SiMe₃(NMe₂) [(dimethylamino)trimethylsilane]", "co-reactant": "H₂ [hydrogen]", "series": ["Selective deposition: Ru(tmm)(CO)₃ [tricarbonyl(trimethylenemethane)ruthenium], after SiMe₃(NMe₂) [(dimethylamino)trimethylsilane], on two surfaces. The first is each member in turn, and the second is amorphous SiO₂ with 4.1 OH per nm²"], "method": "Plane-wave PAW DFT, on periodic slabs. Learned potentials quenched any glass and proposed the poses and paths, and r²SCAN+rVV10 refined the lowest, so it gives the structures, bond lengths and charges. The other functionals' energies are single points on those structures, with hybrids only where the slab has a gap. A lower pose or path may exist, and only a few sorts of first reaction were searched. On a layer those were up to three sorts at what is left of the surface, and one attack on the inhibitor.", "known_errors": "Such calculations failed our test of whether they predict a measured selectivity. A kinetic rule, which we fixed beforehand, turned their energies into a call of growth on one surface, on the other, or with no selectivity. It was right for 22 of 50 published cases (44%), where always saying “no selectivity” is right for 25. Of the 25 selective cases it got 6 and had 3 backwards, and it called 9 of the other 25 selective. Where all the functionals agreed it was right for 19 of 38. On 24 further cases it got 11, as does that same guess. This tests the slabs, the energies and that rule together, and says nothing of any one energy's accuracy. The simpler comparisons of rates that are given here weren't tested themselves, and neither they nor the methods' agreement should be read as a forecast of whether or where a film grows. Each surface is one small, ideal patch, which is taken to stay as it is. A rate is that of the most reactive site that was found, however scarce, so a face with few such sites can seem as reactive as one with many. Steps, grain boundaries, dirt, later reactions, the precursor's decomposition in the gas and the growth of nuclei are left out, so a ratio of first steps' rates isn't a film's selectivity. This method's transition states missed our check against measurements: r²SCAN+rVV10 put 18 of 19, mostly of small molecules on silicon and metals, lower against the gas than experiments do, and was off by 0.38 eV on average (76% of their mean size, or 3.7 decades in a rate at 250 °C), and rev-vdW-DF2 by 0.30 eV (59%). A second check judged r²SCAN+rVV10's mean errors by pass marks that we fixed beforehand. Its measurements are mostly of small molecules, and its desorptions mostly of weakly bound ones, near 200 K. The 55 free-energy barriers to desorption from metals were 22% off, mostly too high, which passes, but is no better than guessing one value for all (rev-vdW-DF2 was 30% off, mostly too low, and misses). Without Au and Ag r²SCAN+rVV10's error is 32%, which would miss. The 31 on bare oxides and graphite were 18% off, which passes (rev-vdW-DF2 was 29% off, and misses). The 20 prefactors of desorption were 1.5 decades off, mostly too high, which only just passes, but is no better than guessing one value for all. The 16 free-energy barriers to a first reaction on metals were 26% off, mostly too low, which misses (rev-vdW-DF2 was 26% off, mostly too low, and misses). The 14 free-energy barriers to a layer's decomposition on metals were 51% off, mostly too high, which misses, and is no better than guessing one value for all (rev-vdW-DF2 was 50% off, and misses). The worst was four times too high, in a perfect layer that left its fragments no free site, and 3 more layers gave no value. The 10 chances that a precursor reacts at a collision were 4.2 decades off, too high in 8, which misses, and is no better than guessing one value for all (rev-vdW-DF2 was 4.0 decades off, too high in 8, and misses). About half of those references are our estimates from the dose that saturates a face, whereas the calculation is for its best site. The 12 chances that H₂ or CH₄ reacts at a collision with a metal were 1.6 decades off, too high in 12, which passes (rev-vdW-DF2 was 1.0 decades off, too high in 10, and passes). The 43 full layers' densities were 27% off, which misses. On metals the outcome was right for 42 of 43 molecules that react on heating, and 18 of 27 that leave whole, which misses. Another 5 of its slowest cases hadn't ended. No rate was checked for a precursor of Mo, Ru or Hf, on a native oxide, or for any precursor on a layer. The SiO₂ slab isn't in its lowest form. The values here count from the slab as it was prepared, unless they say otherwise.", "definitions": "Energies are electronic ones, in eV, with no zero-point term. A binding energy, a top and a reaction energy count from the surface and the molecule apart, and are negative where they lie lower. A reaction's top is its highest saddle, or what stands in for one, and its products may lie higher still. Its barrier is that top above the whole molecule's bound state, as it's given. No barrier was searched between that state and the gas or a path's start, so the desorption barrier is taken as the binding's size. A reaction's values are those of the site where its path was followed, and its product may lie lower at another. A table of the fastest reaction's rates takes each method's own fastest at each temperature. But on a layer each reaction's way in from the gas was followed too, and gives the top where it's the harder step. A layer's loss counts from the intact layer, with any co-reactant apart. It's that of one of the better-held molecules, so a weaker one may go sooner, and the last ones later. A method that has no value for it is given r²SCAN+rVV10's in the fates. Those and the uptakes are a freshly dosed layer's, before any co-reactant. A star marks what is bound to the surface, and ·H a molecule or ligand that has taken up a hydrogen.", "rates": {"about": "Rates are by transition-state theory, from each named method's energies on r²SCAN+rVV10's structures, with a value for each temperature. The spread is the range of the methods' logarithms. rev-vdW-DF2 and optB88-vdW are close kin, so their agreement shows little. Gases are ideal, with their translation, rigid rotation, symmetry number and spin. Calculated vibrations are r²SCAN+rVV10's harmonic ones, of the whole molecule and of the surface's light atoms that it engages. A small imaginary one counts as real, and any under 50 cm⁻¹ is raised to that. Estimated vibrations come from a rule of ours, which turns a gas's rigid motions into soft vibrations and is fitted to calculated ones, so their prefactors are only typical ones. On 919 calculated states, most of them outside that fit, it misses the free energy's thermal part by 12% on average (about 13-fold in a rate at 280 °C), and by far more with bulky ligands, so it's shifted to match a like calculated state where there is one. For a bulky precursor that is bonded or reacting on an insulator's layer, that shift instead comes from fits of ours to how tightly its structure is held, made on about 4,000 calculated states. With each face left out in turn, they miss those states' thermal part by 5% on average (about threefold in a rate at 250 °C). They're less sure in the most crowded states, and at a top that is no saddle. Every site is taken to cover 0.2 nm², to match the calculated one, to ignore its neighbours and to trap each molecule that strikes it while it's empty. Desorption follows from that by detailed balance. “At once” marks a constant over kT/h, about 10¹³ s⁻¹, where this theory fails and no spread is given. A reaction's rate is how fast an unreacted site is converted for good, if that were its only reaction. A product can fall back until its by-product leaves, or until a further step uses it up, which is assumed to take a second. Only the time that a site spends unreacted is counted, so a rate can exceed that step's. A layer's group that leaves as a molecule counts as lost only once it's in the gas. The rate includes the wait for a molecule, so it can't exceed the collisions, and methods that all reach that limit may still differ on the barrier. Tunnelling, other conformers and a weakly bound molecule's free gliding are left out, so the spread isn't the whole error. These are single steps on an ideal face, and not rates of growth.", "celsius": [150, 250, 350], "pressures_Pa": {"precursor": 10, "inhibitor": 100, "co-reactant": 100}}, "surfaces": {"TiC(100)": {"is": "bare TiC(100)", "work_function_eV": {"r²SCAN+rVV10": 4.5}}, "SiO₂": {"is": "amorphous SiO₂ with 4.1 OH per nm²", "note": "This is one patch of 1.5 nm² of one glass, whose sites differ from each other and from other patches'. It has strained small rings, and hollows about 5 Å deep.", "its_form_here": "These are the values of another form of the surface, 0.02 eV below the prepared one in r²SCAN+rVV10, to which it relaxed once a molecule was taken off.", "slab's_band_edges_from_the_vacuum_eV": {"r²SCAN+rVV10": {"highest_filled": -7.92, "lowest_empty": -1.73}, "HSE06-D3(BJ)": {"highest_filled": -8.86, "lowest_empty": -1.55}}}}, "precursor_on_the_clean_surfaces": {"TiC(100)": {"cell": "1.21 nm², 104 atoms before the gas, 3×3 k-points and 540 eV", "doubts": ["Some of these results are doubtful; see the notes after them."], "whole_molecule": {"held_by": "2 bonds between its C and the face's C, 2 bonds between its O and the face's Ti, 3 bonds between its C and the face's Ti and 1 bond between its Ru and the face's C", "shortest_distances_Å": {"its C to the face's C": 1.4, "its O to the face's Ti": 2.09, "its C to the face's Ti": 2.32}, "its_most_stretched_bond": "C–O, by 13%", "bader_charge_of_the_bound_molecule_e": -1.04, "binding_energy_eV": {"r²SCAN+rVV10": -1.77, "rev-vdW-DF2": -1.47, "optB88-vdW": -1.49, "spread": "0.30 eV (17%)"}, "vibrations": "calculated", "desorption": {"log10_prefactor_per_second_at_250_C": 20.2, "log10_rate_constant_per_second": {"r²SCAN+rVV10": [0.2, 4.1, 6.6], "rev-vdW-DF2": [3.8, 7.0, 9.1], "optB88-vdW": [3.6, 6.8, 8.9], "spread": [3.6, 2.9]}}}, "fastest_reaction_by_r²SCAN+rVV10_at_250_C": {"equation": "Ru(tmm)(CO)₃ → Ru(tmm)(CO)₂* + CO* (one of its paths)", "doubts": ["Some of these results are doubtful; see the notes after them."], "sort": "scission of its Ru–CO bond", "lengths_at_its_top_Å": {"Ru–C, parting": 3.07}, "bader_charge_of_the_gas's_atoms_at_its_end_e": -1.06, "reaction_energy_eV": {"r²SCAN+rVV10": -2.13, "rev-vdW-DF2": -1.85, "optB88-vdW": -1.87, "spread": "0.28 eV (13%)"}, "vibrations": "calculated", "log10_prefactor_per_second_at_250_C": 13.4, "notes_on_the_results": {"doubts": ["Its reaction energy is that of a lower form of the product, to which no way was calculated."]}}, "other_reactions": [{"equation": "Ru(tmm)(CO)₃ → Ru(tmm)(CO)₂* + CO* (one of its paths)", "doubts": ["Some of these results are doubtful; see the notes after them."], "r²SCAN+rVV10": {"reaction_energy_eV": -1.46}, "notes_on_the_results": {"doubts": ["At 250 °C its product mostly falls back.", "Its reaction energy is that of a lower form of the product, to which no way was calculated."]}}, {"equation": "Ru(tmm)(CO)₃ → C₇H₅O₃Ru* + H*, by C–H scission", "doubts": ["Some of these results are doubtful; see the notes after them."], "r²SCAN+rVV10": {"reaction_energy_eV": -0.41}, "notes_on_the_results": {"doubts": ["At 250 °C its product mostly falls back.", "Its reaction energy is that of a lower form of the product, to which no way was calculated."]}}], "notes_on_the_results": {"doubts": ["The search for poses also met a reacted state (Ru(tmm)(CO)₃ → RuC₇H₆O₂* + O*) at about -3.2 eV in r²SCAN+rVV10, below the bound molecule and every product on the surface that is given. No path to it is given, so the molecule may be held more firmly than these values and rates suggest."]}}, "SiO₂": {"cell": "1.45 nm², 101 atoms before the gas, 1×1 k-points and 540 eV", "whole_molecule": {"held_by": "1 hydrogen bond between its O and the face's H", "shortest_distances_Å": {"its O to the face's H": 2.04}, "bader_charge_of_the_bound_molecule_e": 0.04, "binding_energy_eV": {"r²SCAN+rVV10": -0.86, "rev-vdW-DF2": -0.73, "optB88-vdW": -1.06, "HSE06-D3(BJ)": -0.93, "ωB97M-V": -0.89, "spread": "0.33 eV (38%)"}, "vibrations": "calculated", "desorption": {"log10_prefactor_per_second_at_250_C": 17.6, "log10_rate_constant_per_second": {"r²SCAN+rVV10": [8.8, 10.5, 11.6], "rev-vdW-DF2": [10.3, 11.7, 12.7], "optB88-vdW": [6.3, 8.5, 9.9], "HSE06-D3(BJ)": [7.9, 9.8, 11.0], "ωB97M-V": [8.4, 10.2, 11.4], "spread": [4.0, 3.2, 2.8]}}}, "fastest_reaction_by_r²SCAN+rVV10_at_250_C": {"equation": "O–H* + Ru(tmm)(CO)₃ → O–Ru(CO)₃(tmm·H)*", "doubts": ["Some of these results are doubtful; see the notes after them."], "sort": "addition of the face's O–H to its tmm ligand and its Ru", "lengths_at_its_top_Å": {"O–H, parting": 1.51, "H–C, forming": 1.3, "Ru–O, forming": 3.41}, "bader_charge_of_the_gas's_atoms_at_its_end_e": 0.73, "reaction_energy_eV": {"r²SCAN+rVV10": -1.23, "rev-vdW-DF2": -1.05, "optB88-vdW": -1.39, "HSE06-D3(BJ)": -1.19, "ωB97M-V": -1.33, "spread": "0.34 eV (28%)"}, "vibrations": "calculated", "log10_prefactor_per_second_at_250_C": 12.0, "notes_on_the_results": {"doubts": ["By r²SCAN+rVV10 at 250 °C its product mostly falls back, so its rate rests on the assumed further step, and would be higher if that is quicker.", "Its reaction energy is that of a lower form of the product, to which no way was calculated."]}}, "other_reactions": [{"equation": "Ru(tmm)(CO)₃ → Ru(tmm)(CO)₂* + CO", "doubts": ["Some of these results are doubtful; see the notes after them."], "r²SCAN+rVV10": {"reaction_energy_with_the_by_product_in_the_gas_eV": 0.93}, "notes_on_the_results": {"doubts": ["Its saddle is very loose, or another motion's."]}}]}}, "inhibitor_on_the_clean_surfaces": {"TiC(100)": {"cell": "1.21 nm², 104 atoms before the gas, 3×3 k-points and 510 eV", "whole_molecule": {"held_by": "1 bond between its N and the face's Ti", "shortest_distances_Å": {"its N to the face's Ti": 2.55}, "its_most_stretched_bond": "Si–N, by 4%", "bader_charge_of_the_bound_molecule_e": -0.07, "binding_energy_eV": {"rev-vdW-DF2": -0.95, "optB88-vdW": -1.1}, "vibrations": "calculated", "desorption": {"log10_prefactor_per_second_at_250_C": 19.1, "log10_rate_constant_per_second": {"r²SCAN+rVV10": [7.3, 9.6, 11.1], "rev-vdW-DF2": [9.0, 11.0, 12.2], "optB88-vdW": [7.2, 9.5, 11.0], "spread": [1.8, 1.5]}}}, "fastest_reaction_by_r²SCAN+rVV10_at_250_C": {"equation": "SiMe₃(NMe₂) → SiMe₃* + NMe₂*", "doubts": ["Some of these results are doubtful; see the notes after them."], "sort": "scission of its Si–NMe₂ bond", "lengths_at_its_top_Å": {"Si–N, parting": 2.0}, "bader_charge_of_the_gas's_atoms_at_its_end_e": 0.24, "reaction_energy_eV": {"r²SCAN+rVV10": -1.1, "rev-vdW-DF2": -0.93, "optB88-vdW": -0.94, "spread": "0.17 eV (15%)"}, "vibrations": "calculated", "log10_prefactor_per_second_at_250_C": 10.8, "notes_on_the_results": {"doubts": ["Its reaction energy is that of a lower form of the product, to which no way was calculated."]}}, "other_reactions": [{"equation": "SiMe₃(NMe₂) → C₅H₁₄NSi* + H*, by C–H scission", "r²SCAN+rVV10": {"reaction_energy_eV": -0.18}, "notes_on_the_results": {"doubts": ["At 250 °C its product mostly falls back."]}}]}, "SiO₂": {"cell": "1.45 nm², 101 atoms before the gas, 1×1 k-points and 540 eV", "whole_molecule": {"held_by": "1 hydrogen bond between its N and the face's H", "shortest_distances_Å": {"its N to the face's H": 1.61}, "its_most_stretched_bond": "Si–N, by 3%", "bader_charge_of_the_bound_molecule_e": 0.12, "binding_energy_eV": {"r²SCAN+rVV10": -1.08, "rev-vdW-DF2": -1.06, "optB88-vdW": -1.3, "HSE06-D3(BJ)": -1.18, "ωB97M-V": -1.06, "spread": "0.24 eV (22%)"}, "vibrations": "calculated", "desorption": {"log10_prefactor_per_second_at_250_C": 18.4, "log10_rate_constant_per_second": {"r²SCAN+rVV10": [6.5, 8.8, 10.3], "rev-vdW-DF2": [6.8, 9.0, 10.5], "optB88-vdW": [4.0, 8.6], "HSE06-D3(BJ)": [5.4, 7.9, 9.6], "ωB97M-V": [6.9, 9.1, 10.6]}}}, "fastest_reaction_by_r²SCAN+rVV10_at_250_C": {"equation": "O–H* + SiMe₃(NMe₂) → O–SiMe₃* + HNMe₂", "doubts": ["Some of these results are doubtful; see the notes after them."], "sort": "exchange of its NMe₂ with the face's O–H", "lengths_at_its_top_Å": {"O–H, parting": 2.16, "H–N, forming": 1.02, "Si–O, forming": 1.93}, "reaction_energy_with_the_by_product_in_the_gas_eV": {"r²SCAN+rVV10": -0.99, "rev-vdW-DF2": -0.92, "optB88-vdW": -1.02, "HSE06-D3(BJ)": -1.01, "ωB97M-V": -1.0, "spread": "0.10 eV (10%)"}, "desorption_barrier_of_the_by_product_eV": {"r²SCAN+rVV10": 0.51, "rev-vdW-DF2": 0.47, "optB88-vdW": 0.66, "HSE06-D3(BJ)": 0.54, "ωB97M-V": 0.54, "spread": "0.19 eV (37%)"}, "vibrations": "calculated", "log10_prefactor_per_second_at_250_C": 12.1, "notes_on_the_results": {"doubts": ["An approximate top stands in for its transition state, so its rate is rough.", "Its top is a saddle that a separate search of ours found, and wasn't converged again here."]}}}}, "inhibitor_layers": {"TiC(100)": {"no_layer": "No layer was built, since by r²SCAN+rVV10 the whole molecule leaves within a second even at 100 °C, and no reaction that was found would leave a lasting product within an hour at 1 kPa and up to 400 °C."}, "SiO₂": {"form": "a layer of SiC₃H₉ from SiMe₃(NMe₂), held by Si–O bonds, in place of some of the face's H (SiMe₃(NMe₂) + H* → SiC₃H₉* + C₂H₇N)", "molecules_in_the_cell": 4, "molecules_per_nm2": 2.8, "height_Å": 3.1, "bonds_to_the_face": {"Si–O": {"for_each_molecule": 1.0, "mean_Å": 1.67}}, "share_of_the_face_hidden_from_above": 0.79, "widest_opening_from_above_Å": 3.2, "widest_opening_with_one_missing_Å": 5.1, "face's_protons_left_in_the_cell": {"O–H": 2}, "energy_of_adding_the_first_eV": {"r²SCAN+rVV10": -1.06, "rev-vdW-DF2": -0.97, "optB88-vdW": -1.11, "HSE06-D3(BJ)": -1.12, "ωB97M-V": -1.06, "spread": "0.15 eV (14%)"}, "loss_by_heat": {"equation": "C₃H₉OSi* + H* → C₃H₁₀OSi", "doubts": ["Some of these results are doubtful; see the notes after them."], "reaction_energy_with_the_by_product_in_the_gas_eV": {"r²SCAN+rVV10": 2.16, "rev-vdW-DF2": 1.95, "optB88-vdW": 2.21, "HSE06-D3(BJ)": 2.31, "ωB97M-V": 2.17, "spread": "0.36 eV (17%)"}, "vibrations": "calculated and estimated", "log10_rate_per_molecule_per_second": {"r²SCAN+rVV10": [-5.6, -1.4, 1.1], "rev-vdW-DF2": [-3.7, -0.4, 1.9], "optB88-vdW": [-6.0, -1.5], "HSE06-D3(BJ)": [-7.2, 0.2], "ωB97M-V": [-5.7, -1.7, 0.8]}, "notes_on_the_results": {"doubts": ["Its top has no imaginary vibration among the atoms that were moved, so it's very flat, or needs more of the face to move.", "A path with a saddle 0.28 eV lower was passed over, for its poorer product or its other stages.", "The step C₃H₉OSi* + H* → C₃H₁₀OSi uses up a cell's 2 remaining acidic H, so by itself it can take at most 2 of its 4 molecules, and only thins the layer.", "The layer is crowded, in that its weakest molecule gains 0.4 eV less than a lone one in r²SCAN+rVV10. Any one molecule's loss can relieve that, so a fast loss may only thin the layer."]}}, "loss_by_H₂": {"equation": "C₃H₉Si* + H₂ → C₃H₁₀Si + H*", "doubts": ["Some of these results are doubtful; see the notes after them."], "reaction_energy_with_the_by_product_in_the_gas_eV": {"rev-vdW-DF2": 1.13, "optB88-vdW": 1.4, "HSE06-D3(BJ)": 1.21, "ωB97M-V": 1.29}, "vibrations": "calculated", "log10_rate_per_molecule_per_second": {"rev-vdW-DF2": [-24.9, -19.4, -15.7], "optB88-vdW": [-25.6, -20.0, -16.1], "HSE06-D3(BJ)": [-25.7, -16.2], "ωB97M-V": [-27.4, -21.4]}, "notes_on_the_results": {"doubts": ["The layer is crowded, in that its weakest molecule gains 0.4 eV less than a lone one in r²SCAN+rVV10. Any one molecule's loss can relieve that, so a fast loss may only thin the layer."]}}}}, "precursor_on_a_full_layer": {"SiO₂": {"note": "These take the layer as given, though r²SCAN+rVV10 doesn't show it to stay at 350 °C.", "cell": "1.45 nm², with 149 atoms in the slab and its layer, 1×1 k-points and a cutoff of 540 eV", "not_searched": ["No attack on the inhibitor was searched, since none of the usual sorts suits it and this precursor."], "whole_molecule": {"held_by": "no bond or hydrogen bond, going by distances", "shortest_distances_Å": {"its O to the face's Si": 3.42}, "height_of_its_Ru_above_the_undisturbed_layer's_highest_heavy_atom_Å": 1.5, "bader_charge_of_the_bound_molecule_e": -0.02, "binding_energy_eV": {"r²SCAN+rVV10": -0.53, "rev-vdW-DF2": -0.45, "optB88-vdW": -0.72, "HSE06-D3(BJ)": -0.57, "ωB97M-V": -0.59, "spread": "0.27 eV (51%)"}, "vibrations": "estimated", "desorption": {"log10_rate_constant_per_second": {"r²SCAN+rVV10": [12.6, "at once", "at once"], "rev-vdW-DF2": ["at once", "at once", "at once"], "optB88-vdW": [10.3, 11.7, 12.6], "HSE06-D3(BJ)": [12.1, "at once", "at once"], "ωB97M-V": [11.8, 12.9, "at once"]}}}, "other_reactions": [{"equation": "O–H* + Ru(tmm)(CO)₃ → O–Ru(CO)₃(tmm·H)*", "doubts": ["Some of these results are doubtful; see the notes after them."], "r²SCAN+rVV10": {"reaction_energy_eV": 1.49}, "notes_on_the_results": {"doubts": ["At 250 °C its product mostly falls back.", "Its saddle wasn't followed down to the reactants and the products."]}}]}}, "precursor_on_a_layer_with_one_molecule_missing": {"SiO₂": {"note": "These take the layer as given, though r²SCAN+rVV10 doesn't show it to stay at 350 °C.", "cell": "1.45 nm², with 137 atoms in the slab and its layer, 1×1 k-points and a cutoff of 540 eV", "not_searched": ["No attack on the inhibitor was searched, since none of the usual sorts suits it and this precursor."], "whole_molecule": {"held_by": "no bond or hydrogen bond, going by distances", "shortest_distances_Å": {"its H to the face's Si": 3.04}, "height_of_its_Ru_above_the_undisturbed_layer's_highest_heavy_atom_Å": 0.5, "bader_charge_of_the_bound_molecule_e": -0.01, "binding_energy_eV": {"r²SCAN+rVV10": -0.66, "rev-vdW-DF2": -0.52, "optB88-vdW": -0.85, "HSE06-D3(BJ)": -0.64, "ωB97M-V": -0.72, "spread": "0.33 eV (50%)"}, "vibrations": "estimated", "desorption": {"log10_prefactor_per_second_at_250_C": 17.6, "log10_rate_constant_per_second": {"r²SCAN+rVV10": [11.0, 12.3, "at once"], "rev-vdW-DF2": [12.6, "at once", "at once"], "optB88-vdW": [8.8, 10.5, 11.6], "HSE06-D3(BJ)": [12.4, "at once"], "ωB97M-V": [10.4, 11.8, 12.7]}}}, "fastest_reaction_by_r²SCAN+rVV10_at_250_C": {"equation": "O–H* + Ru(tmm)(CO)₃ → O–Ru(CO)₃(tmm·H)*", "doubts": ["Some of these results are doubtful; see the notes after them."], "sort": "addition of the face's O–H to its tmm ligand and its Ru", "lengths_at_its_top_Å": {"O–H, parting": 1.6, "H–C, forming": 1.22, "Ru–O, forming": 3.1}, "reaction_energy_eV": {"rev-vdW-DF2": 0.03, "optB88-vdW": -0.38, "HSE06-D3(BJ)": -0.05, "ωB97M-V": -0.35}, "vibrations": "estimated", "log10_prefactor_per_second_at_250_C": 12.5, "notes_on_the_results": {"doubts": ["By r²SCAN+rVV10 at 250 °C its product mostly falls back, so its rate rests on the assumed further step, and would be higher if that is quicker."]}}, "other_reactions": [{"equation": "Ru(tmm)(CO)₃ → Ru(tmm)(CO)₂* + CO", "r²SCAN+rVV10": {"reaction_energy_with_the_by_product_in_the_gas_eV": 1.1}}]}}, "comparison": {"about": "These are calculated steps on ideal slabs, and no forecast of whether or where a film grows, even where the methods agree. A rule that we built on such steps called 22 of 50 published cases of selective deposition rightly (44%), where always saying “no selectivity” gets 25. What follows comes from the same states as the rates above. The precursor's uptake is how often an empty site gains it for at least a second. Where the bound molecule stays that long, every collision is assumed to count, less any that a calculated saddle before that state turns back. Otherwise it's the collisions times the chance of its likeliest reaction that leaves its central atom there. It has a range where a product can fall back or carry that atom off, or where the whole molecule, if it ignored its neighbours, would fill most sites but leaves within a second, as the further step that uses that state up takes a second or no time. Where r²SCAN+rVV10 has a by-product leave within that second, its calculated exit is the further step, and gives no range. By our own criterion the inhibitor stays where a lone molecule takes the layer's form within 100 s at 100 Pa, and then can't return to the gas within a second. A form that loses an H to a metal, or an acidic one to a bare metallic nitride's N or a metal's adsorbed O (whose hop to the metal is assumed), stays instead unless it's over 0.2 eV uphill in free energy, with that H adsorbed or gone as H₂ at 0.1 Pa, and always where we lack the H's energy. The layer is then taken to be complete, unless heat removes one of its molecules, or takes one over the top of a scission on a metal (other than a β hydrogen's), within a second, which may only thin it, and the precursor then has no rate. Nor has it where a form that wouldn't last crosses such a top, or loses one of two fragments other than H, sooner than it returns to the gas. Otherwise, where no form stays the surface is taken to be clean, though a few molecules may still break there, and where only another form does, whose layer wasn't calculated, the precursor has no rate. A layer is full by our own cut-off on what a further molecule gains, and a missing molecule's site is as it was before the inhibitor came. Further bonds, cross-links and reactions of a molecule's leftover ligands are left out, and only a few sorts of loss were searched. A form that has given off a by-product is assumed not to return, though on a hydroxylated oxide it might, by taking a neighbouring OH's proton.", "the_inhibitor's_fate": {"TiC(100)": {"r²SCAN+rVV10": ["reacts too slowly to stay", "reacts too slowly to stay", "doesn't stay"], "rev-vdW-DF2": ["reacts too slowly to stay", "reacts too slowly to stay", "doesn't stay"], "optB88-vdW": ["reacts too slowly to stay", "reacts too slowly to stay", "doesn't stay"]}, "SiO₂": {"r²SCAN+rVV10": ["stays", "stays", "is thinned by heat"], "rev-vdW-DF2": ["stays", "stays", "is thinned by heat"], "optB88-vdW": ["stays", "stays", "is thinned by heat"], "HSE06-D3(BJ)": ["stays", "stays", "is thinned by heat"], "ωB97M-V": ["stays", "stays", "is thinned by heat"]}}, "log10_of_the_precursor's_uptake_on_TiC(100)_over_that_on_SiO₂": {"without the inhibitor": {"r²SCAN+rVV10": [7.4, "6.7 to 8.0", "4.0 to 9.2"], "rev-vdW-DF2": ["6.0 to 8.5", "4.5 to 8.9", "2.3 to 9.3"], "optB88-vdW": ["2.0 to 4.5", "1.3 to 5.0", "-0.2 to 5.9"], "spread": [5.4, 5.4, 4.2]}}, "at_250_C": {"the inhibitor": "By r²SCAN+rVV10, on TiC(100) the inhibitor reacts too slowly to stay, and on SiO₂ it stays. On SiO₂ the inhibitor's own barrier is rough, as its top is no saddle. On SiO₂ heat removes a better-held molecule of the layer in very roughly 10^1 s (C₃H₉OSi* + H* → C₃H₁₀OSi, +2.2 eV), but that uses up the acidic H, and so only thins it. What that leaves can differ from the calculated gap. On SiO₂ one more molecule would still lower the free energy, by about 0.5 eV. On SiO₂ our full layer is denser than most measured trimethylsilyl layers on silica, so a real one may block far less.", "without the inhibitor": "By r²SCAN+rVV10, on TiC(100) the precursor is taken up by reacting (Ru(tmm)(CO)₃ → Ru(tmm)(CO)₂* + CO* (one of its paths)), at about 10^3 s⁻¹, or at about 10^4 s⁻¹ if the whole molecule, which fills most sites but leaves within a second, is used up at once. On TiC(100) a reaction whose path wasn't found could be faster. On SiO₂ the precursor is taken up by reacting (O–H* + Ru(tmm)(CO)₃ → O–Ru(CO)₃(tmm·H)*), at about 10^-4 s⁻¹. Its calculated uptake is at least tenfold faster on TiC(100) by all 3 methods."}}}